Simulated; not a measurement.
{"formula": "LaIrAuGa2", "space_group": "P4/nmm", "property": "Bader charges", "method": {"name": "r²SCAN, with Bader's analysis of the density", "program": "our DFT code", "known_error": "In our tests on over 100 crystals, our DFT code's and VASP's mean charges of an element differed by 0.01 e in the median, and by about 0.3 e at most, in perchlorates, where our DFT code's match a calculation with all the electrons."}, "notes": ["Sites are numbered by element in the order of the structure's list, and are given only where an element's atoms differ by 0.05 e or more.", "A Bader charge is not an oxidation state: in a salt it's usually smaller, and in an alloy it also counts how the atoms share the space.", "Our own script averages the atoms' charges, and gives any maximum of the density on a bond between two like atoms of a non-metal or metalloid to those atoms.", "Electrons between the atoms, as in an electride, count as an atom's unless the density has a maximum there.", "The values leave out spin–orbit coupling."], "structure": {"origin_choice": 2, "cell": {"a": 4.353, "c": 10.527}, "sites": [["La", "2c", 0.25, 0.25, 0.2635], ["Ir", "2c", 0.25, 0.25, 0.626], ["Au", "2a", 0.75, 0.25, 0], ["Ga", "2b", 0.75, 0.25, 0.5], ["Ga", "2c", 0.25, 0.25, 0.8593]], "relaxed_in": "r²SCAN", "starting_structure": "a calculated one from the Open Quantum Materials Database"}, "values": {"mean_charges_e": {"La": 1.65, "Ir": -1.53, "Au": -0.82, "Ga": 0.35}, "charges_of_unlike_sites_e": {"Ga1": 0.38, "Ga2": 0.33}, "mean_basin_volumes_Å3": {"La": 21.4, "Ir": 25.4, "Au": 23.7, "Ga": 14.6}}, "ground_state": {"method": "r²SCAN", "program": "our DFT code", "energy_above_hull_meV_per_atom": 27, "magnetic_order": "none"}, "run_times": {"this_property": ["Our DFT code, r²SCAN single point with Bader charges (10 atoms, 432 k-points): 30 s on 4 vCPUs (AMD EPYC)."]}}